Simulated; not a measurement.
{"formula": "CaIn2S4", "space_group": "Cccm", "property": "point defect", "of": {"defect": "N on S's site", "site": ["S", "8l", 0.2117, 0.9292, 0]}, "method": {"name": "HSE06 supercell at one k-point, with the atoms held where r²SCAN left them after a search in PBEsol, and corrected for its size", "program": "VASP 6.6.1, with our DFT code for the band gap and the permittivities, and pydefect 0.10.1 for the correction"}, "notes": ["The remaining notes are on the crystal's structure and ground state.", "The gap in r²SCAN is typically 20 to 30% too narrow, by our tests."], "caution": "Some of these results are doubtful; see the notes after them.", "values": {"host_band_gap_eV": 3.11, "stable_charges": [2, 1, -1], "transition_levels": [{"charges": "+2/+1", "above_valence_band_eV": 0.72, "below_conduction_band_eV": 2.39}, {"charges": "+1/-1", "above_valence_band_eV": 1.34, "below_conduction_band_eV": 1.77}]}, "structure": {"cell": {"a": 6.544, "b": 10.208, "c": 10.259}, "sites": [["Ca", "4a", 0, 0, 0.25], ["In", "8l", 0.0036, 0.2813, 0], ["S", "8k", 0.25, 0.25, 0.1818], ["S", "8l", 0.2117, 0.9292, 0]], "relaxed_in": "r²SCAN", "starting_structure": "a calculated one from the Open Quantum Materials Database"}, "ground_state": {"method": "r²SCAN", "program": "our DFT code", "energy_above_hull_meV_per_atom": 41, "magnetic_order": "none"}, "notes_on_the_results": {"notes": ["Charges from +3 to −1 were calculated, in a supercell of 56 atoms whose images lie 12.1 Å apart. There, at one mean-value k-point, away from Γ, VASP relaxed 19 defect structures with PBEsol, and then, with r²SCAN, the best at each charge that the defect held. A relaxation stops, often at its first step in the second functional, once it is predicted to gain under 4 meV more in the first or 8 meV in the second, and that gain is counted. One that runs out of steps may have up to 50 meV left. The size correction (after Kumagai and Oba) uses a static permittivity of 10.2 to 14.9 by axis. Of two sites it is on the one that is lowest at a charge of −1, by 0.20 eV in PBEsol. Its other charges were started only there, and on another site its levels may differ.", "VASP then ran HSE06 on five of the defect's structures and on the perfect cell, with the atoms held. Those are the states that were stable in r²SCAN or might become so, and the hybrid hasn't tested any other charge. The valence-band top is the perfect cell's highest level, moved by r²SCAN's step from its k-point to the true top, and the gap of 3.1 eV is HSE06's by our DFT code.", "As the Fermi level rises through the gap, the defect's charge goes from +2 to +1, then −1. (+2/+1) lies 0.72 eV above the valence-band top and 2.39 eV below the conduction-band bottom. (+1/−1) lies 1.34 eV above the valence-band top and 1.77 eV below the conduction-band bottom. It takes more than one electron at once (negative U), and there the charge 0 lies 0.11 eV higher.", "Counting from the valence-band top, the study from r²SCAN's energies, in the same gap, has (+2/+1) at 0.70 eV; (+1/−1) at 1.26 eV.", "At a charge of −1, it has 2 In at 2.11 to 2.20 Å and 2 Ca at 2.40 Å, where S had 2 In at 2.43 to 2.57 Å and 2 Ca at 3.00 Å, and lies 0.3 Å off the site. At a charge of +1, it has 1 S at 1.74 Å, 2 In at 2.25 to 2.36 Å and 1 Ca at 2.47 Å, where S had 2 In at 2.43 to 2.57 Å and 2 Ca at 3.00 Å (of which 1 Ca is now 4.94 Å away), and lies 1.9 Å off the site. At a charge of +2, with one unpaired electron and 71% of the atoms' spin on one N, it has 1 S at 1.64 Å, 1 In at 2.27 Å and 1 Ca at 2.50 Å, where S had 2 In at 2.43 to 2.57 Å and 2 Ca at 3.00 Å (of which 1 Ca is now 5.28 Å away and 1 In is now 3.50 Å away), and lies 2.1 Å off the site, and one In atom has moved 0.8 Å away from the defect's site.", "At a charge of +3, HSE06 leaves a force of 1.5 eV/Å, net of any in the perfect cell, on an atom of a localised state that misses being stable by 0.15 eV, so that state might gain up to some tenths of an eV by relaxing.", "At a charge of +2 it has moved so far that it is really an interstitial beside a vacancy. Only the nearest neighbours are listed, so longer bonds may be left out.", "HSE06 often makes so wide a gap too narrow, by a few tenths of an eV or, in the widest, by over 2 eV, so levels may lie further from one edge or both than is given, and one just inside the true gap may be missed."], "on_the_method": {"known_error": "Only two deep acceptors' levels were checked, which were 0.06 and 0.13 eV deeper than measured."}}, "run_times": {"this_property": ["Our DFT code, r²SCAN single point (14 atoms, 32 k-points): 16 s on 4 vCPUs (Intel Xeon).", "Our DFT code, HSE06 single point with band energies (14 atoms, 32 k-points, bands at 4 k-points): 4.3 min on 16 vCPUs (Intel Xeon).", "Our DFT code, r²SCAN single point with band energies (14 atoms, 75 k-points, bands at 4 k-points): 28 s on 4 vCPUs (Intel Xeon).", "Our DFT code, r²SCAN DFPT Γ-point phonons, permittivity and Born charges with their ground state (14 atoms, 48 k-points, further k-points of its own for the field's response): 32 s on 16 vCPUs (AMD EPYC).", "pydefect, finite-size charge corrections, 24 runs: 2 to 4 s each on 4 vCPUs, summing to 58 s.", "Its runs, timed or not, include those on the perfect crystal, and the semilocal search for the defect's structures."]}}